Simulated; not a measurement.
{"formula": "Tl2Cu2ZrS4", "space_group": "C2/m", "property": "relaxed structure and formation energy", "method": {"name": "r²SCAN", "program": "our DFT code", "known_error": "On compounds other than oxides and halides in our tests, it missed measured formation enthalpies by 0.06 eV per atom and volumes by 1.6% on average. Its competing phases and elements may have used any of our builds. Put on one zero, their energies agreed within 0.13 meV per atom in nine of ten, but about one magnetic run in fifty ended in another state."}, "notes": ["A learned potential took the relaxation's first steps, and DFT finished it. No distortion of lower symmetry was looked for, except any that an order of spins or orbitals brings, so the crystal may be unstable against one.", "The values with spin–orbit coupling rest on a further run, with no atom moved. All the others leave it out. In our tests on six compounds, our DFT code and VASP differed by 0.01 eV per atom on average in the coupling's effect on the formation energy.", "The hull is built from a list of measured and predicted phases of these elements, in the same method. Most of those were relaxed by a learned potential and then loosely by DFT, which in a few left the potential's cell as it was.", "In our tests the cohesive energies of 22 transition metals missed by 0.4 eV per atom on average, and a compound carries its elements' errors in proportion.", "Without spin–orbit coupling, which lowers free atoms of Tl, Pb, Bi and Po, the cohesive energy is too high.", "A label such as S1 counts that element's sites, in the structure's order.", "Our list of phases has no other structure of this formula, so none was compared.", "r²SCAN puts Cu's and Ag's filled d levels too high, so such a compound's gap is typically 0.6 to 1.1 eV too narrow, and can close."], "caution": "Some of these results are doubtful; see the notes after them.", "structure": {"cell": {"a": 13.857, "b": 3.781, "c": 7.697, "beta": 108.62}, "sites": [["Tl", "4i", 0.1405, 0, 0.5709], ["Cu", "4i", 0.3203, 0, 0.0151], ["Zr", "2a", 0, 0, 0], ["S", "4i", 0.195, 0, 0.1719], ["S", "4i", 0.4817, 0, 0.2199]], "relaxed_in": "r²SCAN", "before_relaxation": {"source": "a calculated one from the Alexandria database", "space_group": "C2/m", "cell": {"a": 13.923, "b": 3.803, "c": 7.762, "beta": 108.5}, "sites": [["Tl", "4i", 0.1406, 0, 0.5759], ["Cu", "4i", 0.3219, 0, 0.0155], ["Zr", "2a", 0, 0, 0], ["S", "4i", 0.1949, 0, 0.1722], ["S", "4i", 0.483, 0, 0.2204]]}}, "values": {"formation_energy_eV_per_atom": -0.904, "energy_above_hull_meV_per_atom": 3, "cohesive_energy_eV_per_atom": 4.18, "band_gap_eV": 0.43, "gap_is_direct": true, "least_direct_gap_eV": 0.43, "density_g_per_cm3": 6.56, "volume_Å3_per_atom": 21.23, "magnetic_order": "none", "formation_energy_with_spin_orbit_eV_per_atom": -0.87, "band_gap_with_spin_orbit_eV": 0.43, "least_direct_gap_with_spin_orbit_eV": 0.43, "dimensions_of_bonding": 3, "is_polar": false, "nearest_neighbours_Å": {"Cu–S": 2.29, "Zr–S": 2.6, "Tl–S": 3.13}, "neighbours": {"Tl": "7 S at 3.13 to 3.45 Å, 3 Cu (1 at 3.53 and 2 at 3.59 Å) and 3 Tl (1 at 3.69 and 2 at 3.78 Å)", "Cu": "4 S (1 at 2.29, 2 at 2.34 and 1 at 2.41 Å), 2 Cu at 2.67 Å and 2 Zr at 3.16 Å [CuS₄ tetrahedron]", "Zr": "6 S at 2.60 Å, 4 Cu at 3.16 Å and 2 Zr at 3.78 Å [ZrS₆ octahedron, angles 87 to 93°]", "S1": "3 Cu (2 at 2.34 and 1 at 2.41 Å), 1 Zr at 2.60 Å and 3 Tl (2 at 3.13 and 1 at 3.39 Å)", "S2": "1 Cu at 2.29 Å, 2 Zr at 2.60 Å and 4 Tl (2 at 3.28 and 2 at 3.45 Å)"}, "lowest_mixture_of_other_formulas": [{"formula": "TlCuZrS3", "space_group": "Cmcm", "share_of_atoms": 0.667, "formation_energy_eV_per_atom": -1.181, "structure_is_from": "the Materials Project"}, {"formula": "TlCuS", "space_group": "Pnma", "share_of_atoms": 0.333, "formation_energy_eV_per_atom": -0.359, "structure_is_by_analogy": true}], "energy_above_that_mixture_meV_per_atom": 3}, "notes_on_the_results": {"notes": ["With a gap as narrow as this crystal's, r²SCAN can put the wrong valley lowest, as it does in Ge.", "Through its 7 S, Tl shares faces with 3 Tl and 1 Zr, edges with 4 Tl, 3 Cu and 1 Zr, and corners with 7 Cu and 6 Zr. Through its 4 S, Cu shares edges with 3 Tl, 2 Cu and 2 Zr, and corners with 7 Tl, 2 Cu (Cu–S–Cu 107°) and 1 Zr. Through its 6 S, Zr shares faces with 2 Tl, edges with 2 Tl, 4 Cu and 2 Zr, and corners with 12 Tl and 2 Cu.", "The formation energy is relative to hcp Tl, fcc Cu, ω-Zr (lower in r²SCAN than its usual form) and orthorhombic S₈.", "No moments survive from a start with parallel spins.", "The band gap is direct, at Γ.", "Spin–orbit coupling changes the gap by at most a third, and on average narrows the direct gaps by under a third of the least one, so the bands are taken not to be inverted by it."]}, "run_times": {"relaxation_and_ground_state": ["The learned potential PET-MAD, first guess at the structure, which DFT may not use (9 atoms): 10 s on 4 vCPUs (AMD EPYC).", "Our DFT code, r²SCAN single point, 3 runs (9 atoms): from 11 s (80 k-points) to 32 s (288 k-points) on 4 vCPUs (Intel Xeon), summing to 57 s.", "Our DFT code, r²SCAN relaxation, 2 runs (9 atoms): 6 s (200 k-points, 2 steps) and 9 s (108 k-points, 5 steps) on 16 vCPUs (Intel Xeon).", "Our DFT code, r²SCAN single point with band energies (9 atoms, 135 k-points, bands at 204 k-points): 11 s on 16 vCPUs (Intel Xeon).", "Our DFT code, r²SCAN single point with band energies (9 atoms, 135 k-points, bands at 31 k-points): 20 s on 4 vCPUs (Intel Xeon).", "Our DFT code, r²SCAN+SOC single point with band energies, 2 runs (9 atoms, 80 k-points): 14 s (with a search for the band edges over many further k-points) and 15 s (bands at 12 k-points) on 16 vCPUs (Intel Xeon).", "Together these used 20 vCPU-minutes."]}}